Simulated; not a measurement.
{"material": "amorphous Hf₀.₈Mg₀.₂O₁.₈ on monolayer MoS₂", "family": "amorphous insulators on monolayer channels", "design": {"channel": "MoS2", "host": "Hf", "guest": "Mg", "share": 0.2, "nitrogen": 0}, "what": "one cell of amorphous Hf₀.₈Mg₀.₂O₁.₈", "formula": "Hf28Mg7O63", "method": "Quenched from the melt with the learned potential PET-MAD, which also gave the vibrations, and relaxed with its cell in r²SCAN (our DFT code). The gap with vibrations is from one snapshot, so its difference from the gap at rest is noisy. A gap is at Γ. It passes over one filled level for every 20 anions, and up to as many empty ones that are spread over fewer than ten atoms. The optical permittivity is from r²SCAN in VASP.", "check_against_measurements": {"summary": "This method failed its check, against 20 barriers for holes by photoemission on MoS₂ and WS₂ of one or more layers. A change of insulator was 1.31 eV off (root mean square), where 0.5 was allowed and predicting no change gives 1.28. The values were 1.0 eV off, and the worst, one each of TiO₂ and ZnO, 2.5 eV. Three changes of channel on silica were 0.95 eV off, against 0.57. Six conduction edges by internal photoemission were from 0.4 eV too low to 1.4 eV too high. These figures are from before hydrogen was tethered to the anions in the melt. The channel's gap, which the barrier for electrons subtracts, is unchecked, as are the density, the permittivity and the bonds.", "properties": {}}, "caveats": ["By our own rule, a cell is partly crystallised if its cations' strongest Bragg peak is over half a perfect crystal's. Glassy ones have 0.15 to 0.4 of it, and some lie between.", "The hybrid's gaps of these glasses can miss those of real films by about 2 eV either way. Silica's is 9.9 eV against a measured 8.9 (Afanas'ev and Stesmans, 2000)."], "quench_ps": 14.1, "partly_crystallised": false, "density_g_cm3": 8.038, "optical_permittivity_zz": 3.842, "gap_ev": {"r2scan": 4.536, "hse06": 5.593, "dielectric_dependent_pbe0": 6.434, "dielectric_dependent_pbe0_with_vibrations": 6.142}, "cations": {"Hf": {"anions_around": 6.143, "median_bond_angstrom": 2.081}, "Mg": {"anions_around": 5.0, "median_bond_angstrom": 2.05}}, "largest_force_left_ev_angstrom": 0.046, "structure_from_learned_potential": {"lattice_angstrom": [[10.883, 0.0, 0.0], [0.0, 10.883, 0.0], [0.0, 0.0, 10.883]], "sites_fractional": [["Hf", 0.1328, 0.4379, 0.2477], ["Hf", 0.0432, 0.8808, 0.3211], ["Hf", 0.5183, 0.5089, 0.211], ["Mg", 0.94, 0.4066, 0.459], ["Hf", 0.3202, 0.6931, 0.3521], ["O", 0.598, 0.5449, 0.569], ["O", 0.8937, 0.2241, 0.9018], ["Hf", 0.9414, 0.0189, 0.9029], ["O", 0.2627, 0.607, 0.7194], ["O", 0.0015, 0.2951, 0.3156], ["O", 0.5543, 0.073, 0.1973], ["O", 0.1465, 0.8656, 0.1641], ["O", 0.2167, 0.2193, 0.7923], ["Hf", 0.135, 0.2011, 0.4373], ["O", 0.6797, 0.7916, 0.9977], ["O", 0.202, 0.7701, 0.9565], ["O", 0.3921, 0.4477, 0.6135], ["O", 0.6847, 0.8293, 0.2489], ["Mg", 0.9327, 0.9268, 0.64], ["O", 0.5104, 0.2798, 0.7813], ["Mg", 0.8428, 0.5916, 0.2616], ["O", 0.1534, 0.7576, 0.4036], ["Hf", 0.7614, 0.6196, 0.5788], ["O", 0.3556, 0.355, 0.0792], ["Hf", 0.4458, 0.6246, 0.6581], ["O", 0.5665, 0.2895, 0.5092], ["Hf", 0.2255, 0.3987, 0.711], ["Hf", 0.5119, 0.8865, 0.2223], ["O", 0.6158, 0.0388, 0.8884], ["O", 0.9557, 0.8489, 0.9905], ["O", 0.0003, 0.0945, 0.7231], ["O", 0.7353, 0.2194, 0.7034], ["O", 0.3832, 0.5146, 0.3626], ["O", 0.5416, 0.5431, 0.0283], ["O", 0.5107, 0.9708, 0.6686], ["Hf", 0.8986, 0.154, 0.2444], ["Hf", 0.7564, 0.9024, 0.4193], ["O", 0.089, 0.3233, 0.0728], ["O", 0.1198, 0.0581, 0.9442], ["O", 0.3635, 0.8866, 0.335], ["Hf", 0.4951, 0.9047, 0.8734], ["O", 0.5039, 0.3167, 0.2822], ["O", 0.0405, 0.4025, 0.7636], ["O", 0.7711, 0.6623, 0.7576], ["Hf", 0.2467, 0.9431, 0.028], ["Hf", 0.4802, 0.391, 0.9277], ["Hf", 0.6618, 0.6311, 0.9033], ["Hf", 0.2287, 0.2567, 0.9806], ["O", 0.2452, 0.2863, 0.5607], ["O", 0.8739, 0.9634, 0.2699], ["Hf", 0.186, 0.0444, 0.7397], ["O", 0.3215, 0.9599, 0.8418], ["O", 0.0998, 0.4958, 0.4155], ["O", 0.2978, 0.4103, 0.8746], ["O", 0.5151, 0.7364, 0.801], ["O", 0.5598, 0.5082, 0.7946], ["Hf", 0.127, 0.7085, 0.7906], ["Hf", 0.8113, 0.8626, 0.1087], ["O", 0.6913, 0.7698, 0.5156], ["O", 0.8145, 0.4307, 0.6487], ["O", 0.7847, 0.0138, 0.5605], ["O", 0.7676, 0.1681, 0.3596], ["O", 0.0032, 0.649, 0.6641], ["O", 0.0715, 0.0634, 0.331], ["Hf", 0.9193, 0.269, 0.7135], ["Mg", 0.034, 0.6538, 0.4887], ["Hf", 0.4053, 0.9646, 0.5057], ["O", 0.0826, 0.8833, 0.7459], ["O", 0.9372, 0.8409, 0.4742], ["O", 0.8733, 0.5734, 0.4371], ["O", 0.3942, 0.7451, 0.5259], ["O", 0.2424, 0.3005, 0.3225], ["O", 0.8316, 0.0441, 0.058], ["O", 0.996, 0.2589, 0.5452], ["O", 0.9341, 0.7456, 0.2081], ["O", 0.3106, 0.1161, 0.0697], ["O", 0.6811, 0.531, 0.2534], ["Hf", 0.6793, 0.0463, 0.7077], ["Hf", 0.3893, 0.3445, 0.4487], ["Hf", 0.9137, 0.3828, 0.0241], ["Mg", 0.9135, 0.5454, 0.7877], ["O", 0.1989, 0.6071, 0.1951], ["O", 0.4614, 0.6963, 0.2299], ["O", 0.4063, 0.137, 0.4341], ["O", 0.4309, 0.8911, 0.0504], ["O", 0.8199, 0.2758, 0.1292], ["O", 0.8173, 0.95, 0.7856], ["Hf", 0.0754, 0.6952, 0.0795], ["Hf", 0.5847, 0.1641, 0.3606], ["O", 0.034, 0.6087, 0.9181], ["Hf", 0.6159, 0.3684, 0.666], ["O", 0.8002, 0.4972, 0.9352], ["Mg", 0.451, 0.211, 0.1361], ["Mg", 0.706, 0.1657, 0.0012], ["O", 0.578, 0.2784, 0.026], ["O", 0.2324, 0.0255, 0.5629], ["O", 0.972, 0.5118, 0.1558], ["O", 0.577, 0.9751, 0.4127]]}, "structure_after_r2scan": {"lattice_angstrom": [[10.814, 0.15, -0.05], [0.15, 10.732, -0.163], [-0.05, -0.163, 10.998]], "sites_fractional": [["Hf", 0.1397, 0.4224, 0.2309], ["Hf", 0.0434, 0.8881, 0.318], ["Hf", 0.5297, 0.5029, 0.2024], ["Mg", 0.9834, 0.4076, 0.4566], ["Hf", 0.3104, 0.6865, 0.3329], ["O", 0.6136, 0.5516, 0.5704], ["O", 0.9019, 0.2385, 0.8918], ["Hf", 0.9281, 0.0388, 0.9106], ["O", 0.2655, 0.6011, 0.7203], ["O", 0.9852, 0.3199, 0.2997], ["O", 0.5458, 0.0764, 0.1955], ["O", 0.1484, 0.8651, 0.1633], ["O", 0.2127, 0.2151, 0.7892], ["Hf", 0.1808, 0.1676, 0.4488], ["O", 0.6687, 0.8008, 0.9944], ["O", 0.1986, 0.7655, 0.9515], ["O", 0.4101, 0.444, 0.6227], ["O", 0.6869, 0.8333, 0.2452], ["Mg", 0.918, 0.9331, 0.647], ["O", 0.5623, 0.2596, 0.7792], ["Mg", 0.856, 0.5898, 0.264], ["O", 0.1559, 0.7679, 0.4055], ["Hf", 0.784, 0.6257, 0.5789], ["O", 0.2815, 0.3675, 0.1135], ["Hf", 0.4546, 0.626, 0.6541], ["O", 0.5637, 0.286, 0.5108], ["Hf", 0.2383, 0.3986, 0.7174], ["Hf", 0.5094, 0.8787, 0.2232], ["O", 0.5993, 0.0485, 0.9037], ["O", 0.9533, 0.8581, 0.9919], ["O", 0.9992, 0.0882, 0.7224], ["O", 0.7619, 0.2227, 0.6696], ["O", 0.3995, 0.5228, 0.3675], ["O", 0.5405, 0.5369, 0.0193], ["O", 0.5094, 0.9769, 0.6728], ["Hf", 0.8945, 0.1672, 0.2503], ["Hf", 0.7602, 0.9107, 0.4189], ["O", 0.0591, 0.2881, 0.0744], ["O", 0.1164, 0.0546, 0.9373], ["O", 0.3624, 0.8781, 0.3343], ["Hf", 0.4989, 0.9013, 0.8847], ["O", 0.5018, 0.3192, 0.2899], ["O", 0.0551, 0.4117, 0.7476], ["O", 0.7702, 0.6688, 0.7606], ["Hf", 0.2416, 0.9373, 0.026], ["Hf", 0.4959, 0.3828, 0.9113], ["Hf", 0.6616, 0.633, 0.9004], ["Hf", 0.2102, 0.2494, 0.9809], ["O", 0.2495, 0.302, 0.562], ["O", 0.875, 0.9702, 0.2657], ["Hf", 0.1844, 0.0334, 0.7444], ["O", 0.3219, 0.951, 0.8454], ["O", 0.1332, 0.504, 0.4033], ["O", 0.3164, 0.3902, 0.8848], ["O", 0.5145, 0.7323, 0.8001], ["O", 0.5733, 0.5008, 0.7893], ["Hf", 0.1223, 0.7032, 0.7869], ["Hf", 0.8102, 0.8688, 0.1075], ["O", 0.708, 0.76, 0.49], ["O", 0.8269, 0.4374, 0.6474], ["O", 0.7527, 0.0028, 0.5754], ["O", 0.7606, 0.1593, 0.3648], ["O", 0.9908, 0.6508, 0.6566], ["O", 0.0738, 0.073, 0.3268], ["Hf", 0.939, 0.2673, 0.6987], ["Mg", 0.0489, 0.6564, 0.4862], ["Hf", 0.4127, 0.9468, 0.5122], ["O", 0.085, 0.8743, 0.7339], ["O", 0.9411, 0.862, 0.4742], ["O", 0.8931, 0.5687, 0.4356], ["O", 0.3971, 0.7528, 0.5343], ["O", 0.248, 0.2851, 0.3268], ["O", 0.8161, 0.0525, 0.0611], ["O", 0.0216, 0.2449, 0.5347], ["O", 0.9358, 0.748, 0.206], ["O", 0.3003, 0.1173, 0.0684], ["O", 0.695, 0.5274, 0.2337], ["Hf", 0.6613, 0.0774, 0.7254], ["Hf", 0.3902, 0.3578, 0.4505], ["Hf", 0.8919, 0.3742, 0.0334], ["Mg", 0.9121, 0.5422, 0.7904], ["O", 0.2016, 0.611, 0.1913], ["O", 0.465, 0.6894, 0.221], ["O", 0.3918, 0.133, 0.434], ["O", 0.4256, 0.8883, 0.0541], ["O", 0.7901, 0.2741, 0.1336], ["O", 0.8061, 0.9732, 0.7965], ["Hf", 0.0731, 0.6929, 0.0755], ["Hf", 0.5772, 0.1587, 0.3658], ["O", 0.0289, 0.6114, 0.9118], ["Hf", 0.64, 0.3743, 0.6532], ["O", 0.7968, 0.4972, 0.933], ["Mg", 0.4005, 0.228, 0.1689], ["Mg", 0.6489, 0.1476, 0.0579], ["O", 0.5311, 0.2873, 0.0531], ["O", 0.2377, 0.0214, 0.5671], ["O", 0.9812, 0.5151, 0.1387], ["O", 0.5695, 0.9701, 0.4082]]}, "run_times": ["r²SCAN and HSE06 on the channel in our DFT code, 2 runs (3 to 12 atoms): 8 to 30 s each on 16 vCPUs (AMD EPYC, Intel Xeon).", "melt, quench and vibrations of the glass with PET-MAD, 6 runs (98 atoms): 1,162 to 2,651 s each on 4 vCPUs (AMD EPYC, Intel Xeon).", "r²SCAN relaxation of the glass in our DFT code, 6 runs (98 atoms): 187 to 298 s each on 16 vCPUs (AMD EPYC).", "levels of the glass in our DFT code, once with HSE06 and twice with dielectric-dependent PBE0, 6 runs (98 atoms): 358 to 426 s each on 16 vCPUs (AMD EPYC).", "melt and quench of the film with PET-MAD, 16 runs (124 atoms): 1,850 to 2,844 s each on 4 vCPUs (AMD EPYC).", "relaxation of the sheet on the film with PET-MAD and D3, 16 runs (160 atoms): 450 to 684 s each on 4 vCPUs (AMD EPYC).", "r²SCAN+rVV10 relaxation of the stack in our DFT code, 16 runs (160 atoms): 81 to 270 s each on 16 vCPUs (AMD EPYC, Intel Xeon)."]}